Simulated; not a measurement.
{"material": "A free film of polar orthorhombic (Pca2₁) Hf0.5Zr0.5O2 with (011) faces, 8 layers of cations thick, with its lattice free, bare", "series": ["A free film of polar orthorhombic (Pca2₁) Hf0.5Zr0.5O2 with (011) faces, 8 layers of cations thick, bare. What changes is the strain.", "A free film of a compound in the phase polar orthorhombic (Pca2₁) with (011) faces, 8 layers of cations thick, with its lattice free, bare. What changes is the compound.", "A free film of Hf0.5Zr0.5O2 with faces that come from the fluorite cube's {110}, 8 layers of cations thick, with its lattice free, bare. What changes is the phase and its face.", "A free film of polar orthorhombic (Pca2₁) Hf0.5Zr0.5O2 with (011) faces, 8 layers of cations thick, with its lattice free. What changes is what cancels the polarisation's bound charge."], "method": "Plane-wave PAW DFT in VASP 6.6.1, with static nuclei and a 600 eV cutoff, on a neutral periodic film of Zr8Hf8O32 with 14 Å of vacuum and a dipole correction. It was cut from the crystal's r²SCAN+rVV10 structure (indexed on a cell of 5.248, 5.039 and 5.061 Å at 90.0°, 90.2° and 90.0°), with a face of 5.248 × 7.142 Å at 89.9°. Hf and Zr fill alternate planes, which cross the film. Energies are on a 2×1 k-mesh that is shifted off Γ. Levels are on a 2×2 one with Γ, which can miss a band's edge, and so are HSE06's energies, as differences from r²SCAN+rVV10's. One-shot HSE06 is HSE06's energy and levels on r²SCAN+rVV10's orbitals, without self-consistency. There is no vibrational energy, substrate or electrode. It began as the film that was found at that lattice with the help of the learned potential PET-MAD, whose search is in its own record, and r²SCAN+rVV10 then relaxed its atoms and its face's cell, with steps from PET-MAD. Areas are those before that, and its bonds are compared with the crystal's with that strain undone. That ended out of its phase, so it also freed 1 other form from that lattice. This one ended lowest, and came from another start than the first. The energy gained by freeing the lattice counts from the lower of that start and the first. Every atom was free, with no symmetry. The other functionals' values are single points on that structure and on its crystal's. By our own marks, a film keeps its phase if at most a twentieth of its middle layers' bonds break, as few are new, and as vectors they lie within 0.35 Å of the crystal's on average. A bond that moves by over 1.2 Å counts as broken.", "known_errors": ["r²SCAN+rVV10's bare surface energies, as means over Wulff shapes, against 17 measured on oxides, nearly all by calorimetry on powders: 28% off on average (our mark is 25%), and 7 are too large in size; the changes between them are 79% off (mark 50%), and 37 of 49 go the right way. This missed our marks. The measurements disagree too: monoclinic ZrO2 has 3.45 J/m² by its heat of solution (Radha et al., 2009), and 1.93 by that of adsorbing water (Drazin and Castro, 2015).", "r²SCAN+rVV10's shifts of the outer atoms, against 18 from diffraction on TiO2, Al2O3, MgO and ZnO: 64% off on average (our mark is 40%), and 12 are too large in size; 16 of 18 have the right sign. This missed our marks.", "The crystals' ionisation energies in HSE06, one-shot or self-consistent, against 9 from photoemission on oxides and GaN: 7% off on average (our mark is 10%), and 3 are too large in size; the changes between them are 71% off (mark 50%), and 24 of 27 go the right way. This missed our marks.", "A search with twice the effort, from another seed, found a lower form, by over 0.02 J/m², in 0 of 40 bare films that keep their phase. The largest gain was 0.00 J/m², or 0% of their mean surface energy.", "The records give the forms so found, but a film with no such start may have missed as much.", "In PBEsol, Quantum ESPRESSO's energies for each area differ from VASP's by 1.1% on average, in 82 of our bare films.", "On average over the 306 of our bare Hf0.5Zr0.5O2 films that had both, one-shot HSE06 differs from self-consistent HSE06 by 0.2% in the energy for each area, +0.05 eV (+0.6%) in the ionisation energy and +0.13 eV (+2.4%) in the gap."], "doubts": ["Some of these results are doubtful; see the notes after them."], "thickness_at_the_crystal's_density_nm": 1.43, "r²SCAN+rVV10_phase": "Of the 81 bonds that its middle has as cut, it has broken 12, and it has made 9 new. As vectors they lie 0.70 Å from the crystal's. The coordination there is 6.6. So it has left its phase, as it was cut. Of the compound's crystals that we calculated, each turned and strained to fit, the nearest to its middle is tetragonal (P4₂/nmc), with the atoms a root-mean-square 0.26 Å off, and the next is polar orthorhombic (Pca2₁), at 0.47 Å. That is no close fit.", "energies": {"about": "The film's energy over that of its crystal, for the area of its two faces, so it's their mean.", "excess_energy_J_per_m2": {"r²SCAN+rVV10": 1.347, "r²SCAN": 1.082, "PBEsol": 0.94, "LDA": 1.157, "one-shot HSE06": 0.917, "HSE06": 0.91, "spread_as_percent_of_the_main_value": 32}, "the_compound's_usual_phase": "monoclinic (P2₁/c)", "the_film's_energy_over_that_phase's_crystal_meV_per_cation": {"r²SCAN+rVV10": 432.6, "r²SCAN": 370.9, "PBEsol": 330.0, "LDA": 381.6, "one-shot HSE06": 334.2, "HSE06": 332.5}, "its_own_crystal's_part_of_that_meV_per_cation": {"r²SCAN+rVV10": 38.7, "r²SCAN": 54.6, "PBEsol": 55.2, "LDA": 43.3, "one-shot HSE06": 66.1, "HSE06": 66.5}}, "r²SCAN+rVV10_stress": {"principal_strains_percent": [2.76, -5.34], "energy_gained_by_freeing_the_lattice_meV_per_cation": 97.6}, "r²SCAN+rVV10_polarisation": {"the_crystal's_bound_charge_by_formal_charges": "0.91 e on each face of the cell (39 μC/cm²), positive on the bottom"}, "levels_eV": {"the_top's_vacuum_over_the_bottom's": {"r²SCAN+rVV10": 0.0, "r²SCAN": 0.0, "PBEsol": 0.0, "LDA": 0.0, "HSE06": 0.0}, "about_the_edges": "Against the vacuum beside each face. The film's own edges are its last filled and first empty levels, wherever in the film they lie.", "the_film's_own_edges": {"r²SCAN+rVV10": {"top": {"ionisation_energy": 6.86, "electron_affinity": 2.42}, "bottom": {"ionisation_energy": 6.86, "electron_affinity": 2.42}, "gap": 4.44}, "one-shot HSE06": {"top": {"ionisation_energy": 7.61, "electron_affinity": 1.98}, "bottom": {"ionisation_energy": 7.61, "electron_affinity": 1.98}, "gap": 5.63}, "HSE06": {"top": {"ionisation_energy": 7.57, "electron_affinity": 2.03}, "bottom": {"ionisation_energy": 7.57, "electron_affinity": 2.03}, "gap": 5.54}}}, "r²SCAN+rVV10_structure": {"about": "Coordinations are Hoppe's effective ones, with their weighted bond lengths. An anion's charge is Bader's, with its hydrogens'. A face's anions are those down to 1.2 Å under its outer layer of cations.", "space_group_within_0.05_A": "P-1", "its_cut_leaves_two_like_faces": false, "the_crystal": {"coordination": 6.8, "bond_A": 2.139, "bader_charge_e": 2.67, "anions": ["4 O on 3 cations at 2.11 Å, -1.33 e", "4 O on 4 cations at 2.18 Å, -1.34 e"]}, "layers_of_cations_from_the_top": {"coordination": [5.9, 6.7, 6.6, 6.6, 6.6, 6.6, 6.7, 5.9], "bond_A": [2.108, 2.137, 2.122, 2.126, 2.126, 2.122, 2.137, 2.108], "bader_charge_e": [2.62, 2.63, 2.64, 2.65, 2.65, 2.64, 2.63, 2.62]}, "spacings_between_them_A": [1.094, 2.604, 1.22, 2.534, 1.219, 2.605, 1.093], "their_changes_from_the_crystal's_percent": [-38.4, 45.1, -31.4, 41.2, -31.4, 45.2, -38.5], "each_face's_anions_and_any_foreign_ones_inside": {"top": ["4 O on 3 cations at 2.13 Å, -1.31 e"], "bottom": ["4 O on 3 cations at 2.13 Å, -1.31 e"]}, "cell_A": [[5.393, -0.007, 0.0], [0.01, 6.761, 0.0], [0.0, 0.0, 27.3]], "fractional_positions": {"O": "0.9833 0.4710 0.7434; 0.9859 0.9656 0.7434; 0.4512 0.4707 0.7408; 0.4509 0.9659 0.7405; 0.9359 0.2202 0.6749; 0.9381 0.7164 0.6739; 0.4555 0.2207 0.6692; 0.4563 0.7163 0.6692; 0.6721 0.4663 0.6062; 0.6709 0.9708 0.6058; 0.1873 0.9706 0.6023; 0.1908 0.4669 0.6018; 0.1231 0.7206 0.5358; 0.1269 0.2168 0.5354; 0.6436 0.2171 0.5324; 0.6427 0.7207 0.5319; 0.8533 0.9671 0.4681; 0.8525 0.4708 0.4676; 0.3692 0.4711 0.4646; 0.3729 0.9673 0.4642; 0.3053 0.2210 0.3982; 0.3088 0.7173 0.3977; 0.8253 0.7171 0.3942; 0.8241 0.2216 0.3938; 0.0407 0.4671 0.3308; 0.0402 0.9715 0.3308; 0.5584 0.9714 0.3261; 0.5604 0.4676 0.3250; 0.0456 0.7219 0.2595; 0.0452 0.2172 0.2592; 0.5106 0.7222 0.2566; 0.5131 0.2167 0.2566", "Zr": "0.2070 0.2193 0.7270; 0.7177 0.9677 0.6866; 0.3978 0.7193 0.5910; 0.9170 0.4680 0.5464; 0.5792 0.2199 0.4536; 0.0981 0.9685 0.4090; 0.7788 0.7200 0.3134; 0.2891 0.4685 0.2730", "Hf": "0.2074 0.7173 0.7261; 0.7159 0.4690 0.6864; 0.4005 0.2179 0.5912; 0.9139 0.9696 0.5464; 0.5822 0.7184 0.4536; 0.0956 0.4700 0.4088; 0.7804 0.2188 0.3136; 0.2893 0.9705 0.2739"}}, "notes_on_the_results": {"doubts": ["This film has left the phase that it was cut from, so its values are those of the lowest form that was found, and its energy for each area isn't that phase's surface energy. "]}, "run_times": ["a crystal's r²SCAN+rVV10 relaxation in VASP, with steps from PET-MAD, 5 runs (12 to 24 atoms): 246 to 776 s each on 16 vCPUs (AMD EPYC, Intel Xeon).", "a search of the faces with the learned potential PET-MAD, 2 runs (48 atoms): 553 to 866 s each on 16 vCPUs (AMD EPYC, Intel Xeon).", "a film's r²SCAN+rVV10 relaxation in VASP, with steps from PET-MAD, 9 runs (48 atoms): 423 to 2,193 s each on 16 vCPUs (AMD EPYC, Intel Xeon).", "relaxations with the learned potential PET-MAD (48 atoms): 83 s on 8 vCPUs (Intel Xeon).", "a film's single points in VASP, in r²SCAN+rVV10, r²SCAN, PBEsol and the LDA, with Bader's charges by critic2 (48 atoms): 440 s on 16 vCPUs (Intel Xeon).", "a film's one-shot HSE06 single point in VASP, after one in r²SCAN+rVV10 (48 atoms): 589 s on 16 vCPUs (Intel Xeon).", "a film's HSE06 single point in VASP, after one in r²SCAN+rVV10 (48 atoms): 6,581 s on 32 vCPUs (AMD EPYC).", "a crystal's single points in VASP, in r²SCAN+rVV10, r²SCAN, PBEsol and the LDA, with Bader's charges by critic2 (12 atoms): 135 s on 8 vCPUs (AMD EPYC).", "a crystal's one-shot HSE06 single point in VASP, after one in r²SCAN+rVV10, 3 runs (12 atoms): 174 to 210 s each on 8 vCPUs (AMD EPYC).", "a crystal's HSE06 single point in VASP, after one in r²SCAN+rVV10, 3 runs (12 atoms): 929 to 1,441 s each on 32 vCPUs (AMD EPYC).", "a crystal's single points in VASP, in r²SCAN+rVV10, r²SCAN, PBEsol and the LDA, with Bader's charges by critic2, 2 runs (12 atoms): 169 to 322 s each on 16 vCPUs (AMD EPYC)."]}